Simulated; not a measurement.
{"formula": "CdSnP2", "space_group": "I-42d", "property": "second-order optical susceptibility", "method": {"name": "r²SCAN perturbation theory to third order, for the electrons at low frequency with the ions held, on the structure from r²SCAN+rVV10", "program": "The DFT code, with our own scripts for the figures over directions", "known_error": "In our tests on CdTe, ZnGeP₂, GaAs and ZnO, whose gaps in r²SCAN are under 1.5 eV, the largest entries were 1.2, 1.2, 1.35 and 3.2 times those measured with infrared light (ZnO's by Zu et al., arXiv:2304.14532), and a smaller entry was far rougher."}, "notes": ["The response has local fields but no excitons, and keeps r²SCAN's own gap, which is about 0.8 eV on its k-mesh, though a mesh can miss the band edges.", "d is half of χ⁽²⁾, in Voigt's notation with x, y and z along a, b and c. Symmetry, and Kleinman's at low frequency, gives the entries that aren't listed, and all change sign in the inverted crystal.", "A powder's d is Kurtz and Perry's root mean square over orientations, which ignores phase matching. The largest d is a size, without its sign.", "A direction in square brackets is a lattice vector's.", "The values leave out spin–orbit coupling."], "caution": "The crystal's structure or ground state is in some doubt; see the notes after the results.", "values": {"powder_d_pm_per_V": 109, "largest_d_with_pump_and_harmonic_polarised_alike_pm_per_V": 149, "light_polarised_for_that_d": "along [221]", "d_pm_per_V": {"d14": 129}, "refractive_indices_for_light_polarised": {"across c": 3.243, "along c": 3.288}, "miller_ratio_pm_per_V": 0.123}, "measured": ["Measured: refractive index 3.1 (chalcopyrite, at 1600 nm, in the basal plane).", "Measured: refractive index 3.1 (chalcopyrite, at 1600 nm)."], "structure": {"cell": {"a": 5.911, "c": 11.551}, "sites": [["Cd", "4a", 0, 0, 0], ["Sn", "4b", 0, 0, 0.5], ["P", "8d", 0.2571, 0.25, 0.125]], "relaxed_in": "r²SCAN+rVV10", "starting_structure": "a calculated one from the Materials Project"}, "ground_state": {"method": "r²SCAN+rVV10", "program": "dft", "energy_above_hull_meV_per_atom": 0, "magnetic_order": "none"}, "notes_on_the_results": {"notes": ["Miller's ratio is the powder's d over the cube of the mean linear susceptibility. The run bounds its own numerical error at 4.07 pm/V in an entry of d.", "The remaining notes are on the crystal's structure and ground state.", "At its size, the gap in r²SCAN+rVV10 is typically 20 to 40% too narrow, by our tests, and can be under half the real one."]}, "run_times": {"this_property": ["r²SCAN DFPT Raman tensors and χ⁽²⁾ with their ground state (8 atoms, 4×4×4 k-mesh, 2,016-point k-mesh for the field's response in a reduced basis): 2.6 h on 16 vCPUs (AMD EPYC)."]}}